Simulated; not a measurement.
{"material": "amorphous B₆₂N₂₉C₉ at 3.236 g/cm³", "nominal_atomic_percent": {"B": 62.0, "C": 9.0, "N": 29.0}, "how_its_cells_were_made": "Learned potentials (NEPs) cooled 6 melts of about 100 atoms (starting temperature 4600 to 4900 K) at 10 to 43 K/ps, at the stated density. Of several coolings of each, the amorphous one of lowest energy was annealed by the learned potential PET-MAD. The amorphous ones were 6 from NEP89. VASP, in r²SCAN+rVV10 without spin, then relaxed each glass's atoms at 0 K. Springs hindered gas molecules from forming while it was hot. The density is an input. So fast a quench leaves far more dangling bonds than a real film has, and the composition may really crystallise or unmix.", "cell": "Number 3 of 6. One cell's values scatter about the glass's.", "atoms_in_the_cell": {"B": 61, "C": 9, "N": 29}, "structure": {"method": "A learned potential's quench, last relaxed in r²SCAN+rVV10 by our DFT code.", "cubic_cell_side_angstrom": 8.445, "positions_angstrom": {"B": [[2.69, 5.79, 6.7], [5.53, 4.25, 0.89], [5.69, 1.79, 6.84], [7.52, 5.29, 3.97], [5.08, 4.03, 4.11], [5.28, 0.38, 2.98], [6.49, 1.15, 2.13], [5.42, 5.5, 5.24], [5.58, 6.99, 2.77], [5.49, 8.21, 0.42], [4.08, 1.87, 5.22], [7.76, 7.8, 3.3], [3.02, 6.79, 2.34], [6.57, 0.9, 5.09], [8.01, 1.84, 3.24], [5.61, 2.77, 8.27], [0.89, 2.53, 1.47], [1.17, 5.45, 7.5], [1.62, 7.89, 6.67], [4.23, 1.68, 8.15], [5.1, 2.05, 2.93], [3.16, 3.1, 1.36], [0.16, 8.13, 5.04], [0.94, 7.54, 8.13], [1.34, 0.2, 2.05], [2.71, 8.32, 4.38], [0.71, 6.22, 1.7], [7.41, 3.68, 3.5], [6.88, 3.12, 0.77], [0.71, 4.2, 0.41], [7.94, 5.78, 8.09], [3.03, 6.51, 0.48], [1.59, 1.53, 8.27], [6.7, 2.72, 2.39], [4.72, 4.21, 6.34], [6.97, 3.88, 6.19], [4.69, 4.79, 2.65], [3.82, 0.67, 2.18], [5.92, 6.02, 6.67], [4.26, 7.97, 6.55], [6.99, 4.43, 1.82], [4.12, 5.2, 0.23], [4.04, 6.19, 4.58], [0.39, 3.8, 4.6], [8.31, 5.89, 6.23], [7.39, 7.75, 1.04], [0.12, 2.6, 0.05], [1.52, 6.14, 4.51], [2.72, 4.02, 5.07], [5.28, 8.19, 4.55], [2.27, 2.18, 3.46], [7.1, 7.88, 7.07], [5.34, 6.31, 0.21], [3.02, 8.13, 0.23], [1.78, 4.47, 2.77], [0.88, 3.69, 7.17], [8.38, 1.77, 6.64], [7.04, 1.69, 8.23], [6.46, 7.01, 5.04], [2.9, 3.47, 7.46], [2.02, 1.84, 5.89]], "C": [[6.86, 6.63, 3.59], [7.04, 0.98, 6.7], [3.04, 7.33, 7.25], [6.45, 4.31, 4.73], [1.52, 7.61, 5.02], [5.27, 1.34, 4.36], [7.82, 0.69, 4.24], [8.35, 3.18, 6.01], [5.54, 7.38, 7.39]], "N": [[0.13, 7.65, 2.1], [1.66, 0.24, 0.55], [1.55, 6.27, 0.36], [1.36, 1.05, 6.82], [4.25, 6.21, 3.0], [2.94, 2.43, 0.0], [1.74, 5.89, 2.85], [2.17, 3.22, 6.3], [5.95, 7.04, 1.3], [3.51, 2.17, 2.48], [3.66, 4.66, 7.37], [4.18, 0.46, 0.65], [7.9, 7.31, 8.22], [4.1, 3.45, 5.12], [2.68, 8.2, 2.76], [4.34, 1.17, 6.65], [6.72, 0.63, 0.79], [2.67, 1.4, 4.69], [7.71, 7.24, 5.87], [4.0, 7.67, 5.01], [5.75, 3.26, 6.82], [8.15, 5.18, 1.11], [1.71, 3.76, 1.52], [1.01, 1.64, 2.59], [7.09, 5.24, 7.02], [4.11, 4.24, 1.4], [1.86, 3.58, 3.91], [0.31, 5.32, 4.89], [2.76, 5.51, 5.17]]}}, "density": {"method": "It's an input.", "g_per_cm3": 3.24}, "pressure": {"method": "The static pressure at that density, in r²SCAN+rVV10 by our DFT code.", "known_error": "It was within 1.5 GPa of VASP's in 19 films. It depends on the quench, and isn't a prediction of a deposited film's stress.", "caution": "Some of these results are doubtful; see the notes after them.", "gpa": 25.6, "notes_on_the_results": {"caution": ["At this density the quenched network is strongly compressed, so the values below aren't those of a film that is free of stress."]}}, "thermal_conductivity": {"method": "Calculated by the harmonic theory of Allen and Feldman, in r²SCAN+rVV10 without spin, by our plane-wave PAW DFT code. That relaxed the cell's atoms again at its volume, to 0.003 eV/Å, and found its force constants by perturbation theory, at 500 eV and the k-point (¼, ¼, ¼). They were interpolated to 4×4×4 wavevectors, with the long-ranged forces of the Born charges. A mode's diffusivity sums its couplings to the others by the heat flux, and we gave that sum's delta function a Gaussian's standard deviation of 2.7 meV, which is four spacings of the lower half of the modes. The modes have Bose–Einstein statistics, and the structure is frozen at every temperature. Anharmonicity, the long free paths of sound waves, any electrons' heat and a film's interfaces are left out.", "known_error": "It failed its check, and can read far too low. For 17 films of silicon nitride, silicon and carbon at room temperature, it gave a median 0.7 of the measured value, and 0.4 to 1.0 for eight in ten. It told them apart no better than one constant does. Hydrogenated silicon came out at a third of the measured value, and a bulk diamond-like carbon at under a tenth. Three carbon films read 0.8 to 1.5 at room temperature, and 0.4 to 0.9 at 100 K.", "cautions": ["Some of these results are doubtful; see the notes after them."], "at_300_k_w_per_m_k": 2.45, "along_x_y_and_z_at_300_k_w_per_m_k": [2.43, 2.48, 2.44], "by_temperature_w_per_m_k": {"100 K": 0.534, "150 K": 1.06, "200 K": 1.59, "250 K": 2.06, "300 K": 2.45, "400 K": 3.03, "500 K": 3.41, "600 K": 3.65}, "notes_on_the_results": {"cautions": ["In this cell, halving or doubling the Gaussian changes the value at 300 K by 17%.", "In this cell, halving or doubling the Gaussian changes the value at 100 K by 50%."]}}, "dielectric_response": {"method": "Perturbation theory in r²SCAN+rVV10 by our DFT code, on a shifted 2×2×2 mesh, with the ions' part from the harmonic modes at Γ. One soft mode can dominate that part in a cell.", "known_error": "These weren't checked against measurements, and defect levels in a quenched cell's gap can inflate them. In 16 cells the electronic constant was a median 7% above that of a method in VASP, and the static one 11%.", "electronic_dielectric_constant": 8.79, "static_dielectric_constant": 13.7, "mean_born_charges_e": {"B": 1.38, "C": -2.16, "N": -2.23}}, "run_times": ["r²SCAN+rVV10 relaxation, perturbation theory with a field and Allen–Feldman sums in our DFT code (99 atoms): 315 s on 16 vCPUs (AMD EPYC)."]}